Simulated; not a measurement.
{"material": "monolayer PdSe₂ on HfSiS", "family": "contacts to monolayer semiconductors", "design": {"channel": "PdSe2", "contact": "HfSiS", "face": null}, "system": "monolayer PdSe₂ on HfSiS", "channel": "PdSe₂", "contact": "HfSiS", "contact_structure": "ZrSiS type", "contact_face": "(001)", "method": "One unstrained sheet on a slab of the contact, relaxed in r²SCAN+rVV10 by our DFT code, with 0.1 eV of Gaussian smearing, from a structure that the learned potential PET-MAD had chosen and relaxed. The free sheet's HSE06 band edges, with spin–orbit shifts from r²SCAN in VASP, are placed by the electrostatic potential at the sheet's innermost atoms. The values are the cells' weighted mean.", "check_against_measurements": {"summary": "Against published spectra of 18 monolayers on clean conductors (such as those of Bruix et al.), hole barriers were 0.20 eV off (root mean square, and 0.64 at worst), and the change from one channel to another 0.13 eV off, while three monolayer transistors' electron barriers (Xing et al. and Liu et al.) were 0.16 to 0.63 eV under the calculated ones. The change from one contact to another is much less sure: in those spectra it was 0.23 eV off, no better than predicting no change (0.20), and in devices, mostly of thicker flakes that were calculated as one sheet, it was 0.34 eV off against 0.42, a gain that rests on one laboratory's series, with only 5 of 14 large calculated changes measured at half their size or more. One more measured contact gave no result, as its relaxation didn't settle. A later comparison, with one spectrum each of MoSSe, WSSe, PtTe₂, phosphorene, arsenene and PbI₂ (such as that of Sakano et al.), was worse: their hole barriers were 0.38 eV off (0.73 for phosphorene), and a change of channel 0.41 eV, against 0.73 for predicting none. Beyond those, only the dichalcogenides of Mo and W, PtSe₂, InSe and GaSe were compared. The other properties, the metallic compounds and most of the other contacts weren't.", "properties": {"electron barrier": {"bar": "missed, with an error of 0.23 eV in a change of contact in spectra, against 0.20 for predicting no change, though it met the bar in devices and, over all the spectra, for a change of channel", "least_change_taken_as_resolved": "0.45 eV"}, "hole barrier": {"bar": "missed, with an error of 0.23 eV in a change of contact in spectra, against 0.20 for predicting no change, though it met the bar in devices and, over all the spectra, for a change of channel", "least_change_taken_as_resolved": "0.45 eV"}}, "failed": {"a barrier's change between two contacts, against spectra": "an error in a change of 0.23 eV, against a bar of 0.40 and 0.20 for predicting no change, though it beat that against devices"}}, "limits": "This is an ideal, clean and static contact to an undoped sheet, unlike a metal that is evaporated straight onto one. The free sheet's edges are moved rigidly, which leaves out the contact's screening of the gap and the mixing of their states. Barriers read from transistors can be far lower. Only pure Fe, Co and Ni have spin, and no charge density wave is looked for, though a contact's free top layer can relax into one. The sheet can shift one thin slab's work function by up to about 0.3 eV.", "definitions": "The electron barrier is the sheet's conduction edge less the Fermi level, and the hole barrier the Fermi level less its valence edge. The spacing is between the two facing planes of atoms. The work of separation parts the two without letting either relax.", "free_sheet": {"structure": "pentagonal", "lattice_A": [5.642, 5.847], "ionisation_energy_eV": 5.971, "electron_affinity_eV": 3.726}, "values": {"electron_barrier_eV": 0.996, "hole_barrier_eV": 1.249, "work_function_of_slab_underside_eV": 4.765, "vacuum_level_change_on_adding_sheet_eV": -0.012, "rigid_work_of_separation_J_per_m2": 0.282, "spacing_between_outer_planes_A": 3.092}, "cells": [{"contact_thickness": "2 layers", "contact_strains": [0.0302, -0.006], "area_A2": 164.92, "weight": 1, "values": {"electron_barrier_eV": 0.996, "hole_barrier_eV": 1.249, "work_function_of_slab_underside_eV": 4.765, "vacuum_level_change_on_adding_sheet_eV": -0.012, "rigid_work_of_separation_J_per_m2": 0.282, "spacing_between_outer_planes_A": 3.092}, "largest_force_eV_per_A": 0.007, "structure_from_learned_potential": {"cell_A": [[-11.283, 5.847, 0.0], [-5.642, -11.693, 0.0], [0.0, 0.0, 32.779]], "symbols": ["Se", "Se", "Pd", "Pd", "Se", "Se", "Se", "Se", "Pd", "Pd", "Se", "Se", "Se", "Se", "Pd", "Pd", "Se", "Se", "Se", "Se", "Pd", "Pd", "Se", "Se", "Se", "Se", "Pd", "Pd", "Se", "Se", "S", "S", "S", "S", "S", "S", "S", "S", "S", "S", "S", "S", "S", "Hf", "Hf", "Hf", "Hf", "Hf", "Hf", "Hf", "Hf", "Hf", "Hf", "Hf", "Hf", "Hf", "Si", "Si", "Si", "Si", "Si", "Si", "Si", "Si", "Si", "Si", "Si", "Si", "Si", "Si", "Si", "Si", "Si", "Si", "Si", "Si", "Si", "Si", "Si", "Si", "Si", "Si", "Hf", "Hf", "Hf", "Hf", "Hf", "Hf", "Hf", "Hf", "Hf", "Hf", "Hf", "Hf", "Hf", "S", "S", "S", "S", "S", "S", "S", "S", "S", "S", "S", "S", "S", "S", "S", "S", "S", "S", "S", "S", "S", "S", "S", "S", "S", "S", "Hf", "Hf", "Hf", "Hf", "Hf", "Hf", "Hf", "Hf", "Hf", "Hf", "Hf", "Hf", "Hf", "Si", "Si", "Si", "Si", "Si", "Si", "Si", "Si", "Si", "Si", "Si", "Si", "Si", "Si", "Si", "Si", "Si", "Si", "Si", "Si", "Si", "Si", "Si", "Si", "Si", "Si", "Hf", "Hf", "Hf", "Hf", "Hf", "Hf", "Hf", "Hf", "Hf", "Hf", "Hf", "Hf", "Hf", "S", "S", "S", "S", "S", "S", "S", "S", "S", "S", "S", "S", "S"], "positions_A": [[-25.454, -11.797, 25.629], [-23.893, -8.885, 25.404], [-23.308, -11.129, 24.653], [-20.489, -8.189, 24.74], [-22.675, -7.428, 23.972], [-21.091, -10.408, 23.89], [-25.553, -5.985, 25.577], [-23.986, -3.084, 25.729], [-23.327, -5.261, 24.856], [-20.473, -2.35, 24.944], [-22.724, -1.676, 24.31], [-21.064, -4.589, 24.222], [-19.945, -11.774, 25.472], [-18.284, -8.901, 25.527], [-17.701, -11.138, 24.777], [-14.874, -8.228, 24.813], [-17.088, -7.539, 24.002], [-15.466, -10.486, 24.04], [-19.873, -6.018, 25.69], [-18.228, -3.054, 25.624], [-17.689, -5.304, 24.831], [-14.865, -2.364, 24.833], [-17.069, -1.726, 24.027], [-15.448, -4.634, 24.148], [-14.323, -6.018, 25.708], [-12.705, -3.03, 25.779], [-12.088, -5.283, 25.027], [-9.234, -2.368, 24.81], [-11.511, -1.734, 24.19], [-9.895, -4.616, 24.227], [-4.34, -6.777, 21.083], [-7.4, -8.565, 21.074], [0.006, 0.023, 21.073], [-3.042, -1.786, 21.124], [-6.084, -3.629, 21.089], [-9.105, -5.419, 21.047], [-12.157, -7.179, 21.049], [-4.8, 1.364, 21.052], [-7.814, -0.447, 21.091], [-10.822, -2.263, 21.05], [-13.867, -4.037, 21.078], [-9.532, 2.73, 21.071], [-12.573, 0.893, 21.125], [-6.727, -6.084, 20.123], [-9.763, -7.871, 20.116], [-2.388, 0.677, 20.133], [-5.429, -1.13, 20.143], [-8.455, -2.928, 20.123], [-11.496, -4.728, 20.115], [-14.531, -6.512, 20.121], [-7.161, 2.024, 20.119], [-10.19, 0.227, 20.136], [-13.23, -1.583, 20.136], [-4.987, -9.22, 20.118], [-11.933, 3.378, 20.149], [-3.683, -4.281, 20.162], [-5.859, -7.648, 18.011], [-8.9, -9.449, 18.01], [-1.524, -0.902, 18.021], [-4.556, -2.704, 18.028], [-7.592, -4.502, 18.011], [-10.633, -6.298, 18.005], [-8.032, 3.6, 18.009], [-6.296, 0.445, 18.015], [-9.329, -1.349, 18.014], [-12.367, -3.147, 18.011], [-15.407, -4.945, 18.01], [-11.069, 1.801, 18.023], [-2.82, -5.846, 18.025], [-5.203, -5.173, 18.016], [-8.244, -6.974, 18.001], [-6.513, -10.12, 18.007], [-3.91, -0.228, 18.015], [-6.94, -2.025, 18.01], [-9.977, -3.822, 18.003], [-13.019, -5.618, 18.0], [-5.644, 2.924, 18.001], [-8.682, 1.125, 18.007], [-11.715, -0.671, 18.014], [-14.752, -2.471, 18.007], [-10.419, 4.275, 18.011], [-2.172, -3.374, 18.024], [-4.34, -6.746, 15.887], [-7.377, -8.545, 15.887], [0.0, 0.0, 15.887], [-3.038, -1.799, 15.887], [-6.076, -3.598, 15.887], [-9.113, -5.397, 15.887], [-12.151, -7.196, 15.887], [-4.774, 1.349, 15.887], [-7.811, -0.45, 15.887], [-10.849, -2.249, 15.887], [-13.887, -4.048, 15.887], [-9.547, 2.698, 15.887], [-12.585, 0.9, 15.887], [-6.726, -6.071, 15.006], [-9.764, -7.87, 15.006], [-2.387, 0.675, 15.006], [-5.425, -1.124, 15.006], [-8.462, -2.923, 15.006], [-11.5, -4.722, 15.006], [-14.538, -6.521, 15.006], [-7.16, 2.024, 15.006], [-10.198, 0.225, 15.006], [-13.236, -1.574, 15.006], [-4.991, -9.22, 15.006], [-11.934, 3.373, 15.006], [-3.689, -4.272, 15.006], [-4.34, -6.746, 13.089], [-7.377, -8.545, 13.089], [0.0, 0.0, 13.089], [-3.038, -1.799, 13.089], [-6.076, -3.598, 13.089], [-9.113, -5.397, 13.089], [-12.151, -7.196, 13.089], [-4.774, 1.349, 13.089], [-7.811, -0.45, 13.089], [-10.849, -2.249, 13.089], [-13.887, -4.048, 13.089], [-9.547, 2.698, 13.089], [-12.585, 0.9, 13.089], [-6.726, -6.071, 12.21], [-9.764, -7.87, 12.21], [-2.387, 0.675, 12.21], [-5.425, -1.124, 12.21], [-8.462, -2.923, 12.21], [-11.5, -4.722, 12.21], [-14.538, -6.521, 12.21], [-7.16, 2.024, 12.21], [-10.198, 0.225, 12.21], [-13.236, -1.574, 12.21], [-4.991, -9.22, 12.21], [-11.934, 3.373, 12.21], [-3.689, -4.272, 12.21], [-5.858, -7.646, 10.082], [-8.896, -9.444, 10.082], [-1.519, -0.9, 10.082], [-4.557, -2.698, 10.082], [-7.594, -4.497, 10.082], [-10.632, -6.296, 10.082], [-8.028, 3.598, 10.082], [-6.292, 0.45, 10.082], [-9.33, -1.349, 10.082], [-12.368, -3.148, 10.082], [-15.406, -4.947, 10.082], [-11.066, 1.799, 10.082], [-2.821, -5.847, 10.082], [-5.208, -5.172, 10.082], [-8.245, -6.971, 10.082], [-6.51, -10.119, 10.082], [-3.906, -0.225, 10.082], [-6.944, -2.024, 10.082], [-9.981, -3.823, 10.082], [-13.019, -5.622, 10.082], [-5.642, 2.923, 10.082], [-8.679, 1.124, 10.082], [-11.717, -0.675, 10.082], [-14.755, -2.474, 10.082], [-10.415, 4.272, 10.082], [-2.17, -3.373, 10.082], [-4.34, -6.746, 7.966], [-7.377, -8.545, 7.966], [0.0, 0.0, 7.966], [-3.038, -1.799, 7.966], [-6.076, -3.598, 7.966], [-9.113, -5.397, 7.966], [-12.151, -7.196, 7.966], [-4.774, 1.349, 7.966], [-7.811, -0.45, 7.966], [-10.849, -2.249, 7.966], [-13.887, -4.048, 7.966], [-9.547, 2.698, 7.966], [-12.585, 0.9, 7.966], [-6.726, -6.071, 7.0], [-9.764, -7.87, 7.0], [-2.387, 0.675, 7.0], [-5.425, -1.124, 7.0], [-8.462, -2.923, 7.0], [-11.5, -4.722, 7.0], [-14.538, -6.521, 7.0], [-7.16, 2.024, 7.0], [-10.198, 0.225, 7.0], [-13.236, -1.574, 7.0], [-4.991, -9.22, 7.0], [-11.934, 3.373, 7.0], [-3.689, -4.272, 7.0]]}, "structure_after_dft": {"cell_A": [[-11.283, 5.847, 0.0], [-5.642, -11.693, 0.0], [0.0, 0.0, 32.779]], "symbols": ["Se", "Se", "Pd", "Pd", "Se", "Se", "Se", "Se", "Pd", "Pd", "Se", "Se", "Se", "Se", "Pd", "Pd", "Se", "Se", "Se", "Se", "Pd", "Pd", "Se", "Se", "Se", "Se", "Pd", "Pd", "Se", "Se", "S", "S", "S", "S", "S", "S", "S", "S", "S", "S", "S", "S", "S", "Hf", "Hf", "Hf", "Hf", "Hf", "Hf", "Hf", "Hf", "Hf", "Hf", "Hf", "Hf", "Hf", "Si", "Si", "Si", "Si", "Si", "Si", "Si", "Si", "Si", "Si", "Si", "Si", "Si", "Si", "Si", "Si", "Si", "Si", "Si", "Si", "Si", "Si", "Si", "Si", "Si", "Si", "Hf", "Hf", "Hf", "Hf", "Hf", "Hf", "Hf", "Hf", "Hf", "Hf", "Hf", "Hf", "Hf", "S", "S", "S", "S", "S", "S", "S", "S", "S", "S", "S", "S", "S", "S", "S", "S", "S", "S", "S", "S", "S", "S", "S", "S", "S", "S", "Hf", "Hf", "Hf", "Hf", "Hf", "Hf", "Hf", "Hf", "Hf", "Hf", "Hf", "Hf", "Hf", "Si", "Si", "Si", "Si", "Si", "Si", "Si", "Si", "Si", "Si", "Si", "Si", "Si", "Si", "Si", "Si", "Si", "Si", "Si", "Si", "Si", "Si", "Si", "Si", "Si", "Si", "Hf", "Hf", "Hf", "Hf", "Hf", "Hf", "Hf", "Hf", "Hf", "Hf", "Hf", "Hf", "Hf", "S", "S", "S", "S", "S", "S", "S", "S", "S", "S", "S", "S", "S"], "positions_A": [[-25.444, -11.804, 25.658], [-23.894, -8.91, 25.444], [-23.305, -11.141, 24.683], [-20.487, -8.197, 24.801], [-22.668, -7.428, 24.027], [-21.079, -10.41, 23.943], [-25.535, -6.01, 25.643], [-23.982, -3.106, 25.795], [-23.319, -5.276, 24.922], [-20.477, -2.353, 25.016], [-22.722, -1.671, 24.373], [-21.066, -4.58, 24.284], [-19.954, -11.779, 25.561], [-18.301, -8.916, 25.617], [-17.707, -11.145, 24.882], [-14.87, -8.24, 24.908], [-17.081, -7.529, 24.108], [-15.476, -10.481, 24.133], [-19.868, -6.033, 25.747], [-18.238, -3.056, 25.693], [-17.68, -5.304, 24.926], [-14.872, -2.367, 24.93], [-17.06, -1.732, 24.076], [-15.45, -4.626, 24.239], [-14.315, -6.038, 25.794], [-12.716, -3.051, 25.858], [-12.086, -5.291, 25.118], [-9.232, -2.374, 24.884], [-11.509, -1.726, 24.277], [-9.917, -4.604, 24.273], [-4.339, -6.775, 21.087], [-7.4, -8.566, 21.08], [0.004, 0.026, 21.077], [-3.044, -1.785, 21.125], [-6.087, -3.63, 21.094], [-9.099, -5.424, 21.054], [-12.159, -7.176, 21.052], [-4.806, 1.365, 21.056], [-7.821, -0.446, 21.1], [-10.821, -2.26, 21.056], [-13.864, -4.033, 21.083], [-9.539, 2.734, 21.074], [-12.572, 0.895, 21.123], [-6.727, -6.083, 20.108], [-9.767, -7.871, 20.098], [-2.392, 0.679, 20.114], [-5.432, -1.127, 20.127], [-8.456, -2.929, 20.107], [-11.496, -4.724, 20.098], [-14.536, -6.509, 20.102], [-7.169, 2.03, 20.102], [-10.193, 0.229, 20.118], [-13.23, -1.579, 20.115], [-4.99, -9.221, 20.106], [-11.936, 3.379, 20.132], [-3.686, -4.278, 20.143], [-5.857, -7.648, 17.999], [-8.899, -9.448, 17.997], [-1.522, -0.901, 18.008], [-4.556, -2.702, 18.014], [-7.59, -4.501, 17.999], [-10.632, -6.297, 17.992], [-8.031, 3.602, 17.996], [-6.295, 0.447, 18.003], [-9.328, -1.347, 18.002], [-12.365, -3.146, 17.998], [-15.406, -4.943, 17.998], [-11.068, 1.803, 18.009], [-2.819, -5.844, 18.011], [-5.202, -5.173, 18.001], [-8.244, -6.974, 17.988], [-6.512, -10.12, 17.993], [-3.91, -0.229, 17.999], [-6.941, -2.025, 17.997], [-9.976, -3.823, 17.988], [-13.018, -5.618, 17.987], [-5.646, 2.923, 17.986], [-8.682, 1.125, 17.993], [-11.714, -0.672, 17.997], [-14.751, -2.472, 17.994], [-10.42, 4.274, 17.996], [-2.171, -3.373, 18.009], [-4.34, -6.746, 15.857], [-7.377, -8.545, 15.857], [0.0, 0.0, 15.857], [-3.038, -1.799, 15.857], [-6.076, -3.598, 15.857], [-9.113, -5.397, 15.857], [-12.151, -7.196, 15.857], [-4.774, 1.349, 15.857], [-7.811, -0.45, 15.857], [-10.849, -2.249, 15.857], [-13.887, -4.048, 15.857], [-9.547, 2.698, 15.857], [-12.585, 0.9, 15.857], [-6.726, -6.071, 14.986], [-9.764, -7.87, 14.986], [-2.387, 0.675, 14.986], [-5.425, -1.124, 14.986], [-8.462, -2.923, 14.986], [-11.5, -4.722, 14.986], [-14.538, -6.521, 14.986], [-7.16, 2.024, 14.986], [-10.198, 0.225, 14.986], [-13.236, -1.574, 14.986], [-4.991, -9.22, 14.986], [-11.934, 3.373, 14.986], [-3.689, -4.272, 14.986], [-4.34, -6.746, 13.08], [-7.377, -8.545, 13.08], [0.0, 0.0, 13.08], [-3.038, -1.799, 13.08], [-6.076, -3.598, 13.08], [-9.113, -5.397, 13.08], [-12.151, -7.196, 13.08], [-4.774, 1.349, 13.08], [-7.811, -0.45, 13.08], [-10.849, -2.249, 13.08], [-13.887, -4.048, 13.08], [-9.547, 2.698, 13.08], [-12.585, 0.9, 13.08], [-6.726, -6.071, 12.21], [-9.764, -7.87, 12.21], [-2.387, 0.675, 12.21], [-5.425, -1.124, 12.21], [-8.462, -2.923, 12.21], [-11.5, -4.722, 12.21], [-14.538, -6.521, 12.21], [-7.16, 2.024, 12.21], [-10.198, 0.225, 12.21], [-13.236, -1.574, 12.21], [-4.991, -9.22, 12.21], [-11.934, 3.373, 12.21], [-3.689, -4.272, 12.21], [-5.858, -7.646, 10.069], [-8.896, -9.444, 10.069], [-1.519, -0.9, 10.069], [-4.557, -2.698, 10.069], [-7.594, -4.497, 10.069], [-10.632, -6.296, 10.069], [-8.028, 3.598, 10.069], [-6.292, 0.45, 10.069], [-9.33, -1.349, 10.069], [-12.368, -3.148, 10.069], [-15.406, -4.947, 10.069], [-11.066, 1.799, 10.069], [-2.821, -5.847, 10.069], [-5.208, -5.172, 10.069], [-8.245, -6.971, 10.069], [-6.51, -10.119, 10.069], [-3.906, -0.225, 10.069], [-6.944, -2.024, 10.069], [-9.981, -3.823, 10.069], [-13.019, -5.622, 10.069], [-5.642, 2.923, 10.069], [-8.679, 1.124, 10.069], [-11.717, -0.675, 10.069], [-14.755, -2.474, 10.069], [-10.415, 4.272, 10.069], [-2.17, -3.373, 10.069], [-4.34, -6.746, 7.954], [-7.377, -8.545, 7.954], [0.0, 0.0, 7.954], [-3.038, -1.799, 7.954], [-6.076, -3.598, 7.954], [-9.113, -5.397, 7.954], [-12.151, -7.196, 7.954], [-4.774, 1.349, 7.954], [-7.811, -0.45, 7.954], [-10.849, -2.249, 7.954], [-13.887, -4.048, 7.954], [-9.547, 2.698, 7.954], [-12.585, 0.9, 7.954], [-6.726, -6.071, 6.972], [-9.764, -7.87, 6.972], [-2.387, 0.675, 6.972], [-5.425, -1.124, 6.972], [-8.462, -2.923, 6.972], [-11.5, -4.722, 6.972], [-14.538, -6.521, 6.972], [-7.16, 2.024, 6.972], [-10.198, 0.225, 6.972], [-13.236, -1.574, 6.972], [-4.991, -9.22, 6.972], [-11.934, 3.373, 6.972], [-3.689, -4.272, 6.972]]}}], "run_times": ["starting structure from the learned potential PET-MAD (186 atoms): 80 s on 16 vCPUs (AMD EPYC).", "r²SCAN+rVV10 relaxation in our DFT code (186 atoms): 939 s on 60 vCPUs (AMD EPYC).", "r²SCAN+rVV10 single point in our DFT code (186 atoms): 365 s on 60 vCPUs (AMD EPYC).", "r²SCAN+rVV10 single points on the whole and its two parts in our DFT code (186 atoms): 737 s on 60 vCPUs (AMD EPYC)."]}